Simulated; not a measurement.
{"formula": "Ag2SiS3", "space_group": "Cmc2_1", "property": "quasiparticle band gap", "method": {"name": "G₀W₀ from r²SCAN with the DFT code's correction for the incomplete basis, without phonons or spin–orbit coupling, but for the values that name the coupling", "program": "The DFT code, with the basis correction from", "known_error": "In our tests on 29 compounds of Ag, G₀W₀ from r²SCAN with the basis correction and the self-energy's diagonal alone missed 16 measured band gaps by 0.2 eV on average (by 7% in the median) and by 0.4 at worst, and was too wide in 4 and too narrow in 12. It lay from 0.27 eV below to 0.70 eV above the 13 measured optical gaps, which excitons can lower, and differed from them by 9% in the median. Spin–orbit coupling was included in those tests."}, "notes": ["For the gap with spin–orbit coupling, each band edge is moved as the coupling moves it in r²SCAN.", "Excitons absorb light below this gap: by some tens of meV in a covalent semiconductor, by up to several tenths of an eV in an oxide, and by 1 to 4 eV where molecular ions or separate groups, such as NO₂⁻ or VO₄³⁻, hold them.", "Coordinates of k are in the reciprocal axes of the conventional cell."], "caution": "The crystal's structure or ground state is in some doubt; see the notes after the results.", "values": {"band_gap_eV": 2.67, "gap_type": "indirect", "valence_top_at": "zone-boundary point k = (1, 0, 0)", "conduction_bottom_at": "Γ", "least_direct_gap_eV": 3.09, "least_direct_gap_at": "Γ", "numerical_error_eV": 0.25, "quasiparticle_weight_at_valence_top": 0.77, "quasiparticle_weight_at_conduction_bottom": 0.8, "gap_between_the_same_states_in_r²SCAN_eV": 1.7, "gap_between_the_same_states_with_bare_exchange_eV": 8.9, "band_gap_with_spin_orbit_eV": 2.66, "least_direct_gap_with_spin_orbit_eV": 3.05}, "structure": {"cell": {"a": 11.546, "b": 7.055, "c": 6.28}, "sites": [["Ag", "8b", 0.1482, 0.1353, 0], ["Si", "4a", 0, 0.3463, 0.472], ["S", "4a", 0, 0.3707, 0.8288], ["S", "8b", 0.1537, 0.2077, 0.3953]], "relaxed_in": "r²SCAN", "starting_structure": "a calculated one from the Open Quantum Materials Database"}, "ground_state": {"method": "r²SCAN", "program": "dft", "energy_above_hull_meV_per_atom": 12, "band_gap_eV": 1.7, "magnetic_order": "none"}, "notes_on_the_results": {"notes": ["On 32 k-points, with the screening and the empty bands cut off at 100 eV, G₀W₀'s gap is an unconverged 2.30 eV between the final edge states. Extrapolating the mesh, from 8 and 32 points, changes that by +0.01 eV. The DFT code's own correction for the incomplete basis, taken from two further runs on that finer mesh, one without it and one with it and with the program's own choice of bands and screening cutoff, changes it by +0.35 eV. The numerical error is about ±0.25 eV, mostly from the basis. The basis's share of that error isn't measured for this crystal, but is taken as 40% of the correction, and at least 0.25 eV.", "The compact d levels of Ag converge very slowly with the basis in GW, so where they form a band edge, the gap rests on the DFT code's correction for that basis, and may be off by a few tenths of an eV.", "Spin–orbit coupling changes r²SCAN's gap by under 0.02 eV.", "As is usual, this G₀W₀ takes only the self-energy's diagonal, and linearises the quasiparticle equation. The weights Z are from the runs without the basis correction.", "The DFT code gives the quasiparticle levels and their correction for the basis, and our own scripts extrapolate them in k-points and interpolate them onto a denser mesh of k-points.", "The remaining notes are on the crystal's structure and ground state.", "Another structure of this formula, one from the Materials Project in space group P2_1/c, lies 9 meV per atom below the crystal."]}, "run_times": {"this_property": ["G₀W₀@r²SCAN quasiparticle energies with their ground state (12 atoms, 8 k-points, 641 bands, 100 eV screening cutoff): 46 s on 4 vCPUs (Intel Xeon).", "G₀W₀@r²SCAN quasiparticle energies with their ground state (12 atoms, 32 k-points, 641 bands, 100 eV screening cutoff): 23 s on 16 vCPUs (AMD EPYC).", "r²SCAN single point with band energies, 2 runs (12 atoms, 36 k-points): 12 s (bands at 1 k-point) and 13 s (bands at 4 k-points) on 4 vCPUs (Intel Xeon).", "G₀W₀@r²SCAN quasiparticle energies without the basis correction, with their ground state (12 atoms, 32 k-points, 641 bands, 100 eV screening cutoff): 3.1 min on 4 vCPUs (Intel Xeon).", "G₀W₀@r²SCAN quasiparticle energies with the basis correction, with their ground state (12 atoms, 32 k-points, 385 bands, 100 eV screening cutoff): 2.8 min on 4 vCPUs (Intel Xeon).", "r²SCAN+SOC single point with band energies (12 atoms, 36 k-points, with a search for the band edges over many further k-points): 14 s on 16 vCPUs (AMD EPYC).", "Together these used 38 vCPU-minutes."]}}